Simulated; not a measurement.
{"what": "The least recoil energy that knocks SiI off a surface, as in sputtering and in the ion step of plasma atomic layer etching", "surface": "Si(100)-(2×1), with one H on each dimer atom, then modified (H replaced by I: 4 in the cell, or 3.4 per nm²)", "kick": "It's given to the group SiI, led by its Si, along the outward normal. All its atoms get the same velocity, whereas a real collision usually hits one. Of a recoil of the Si alone, only 18% would be the motion of the group as a whole, so its threshold could be quite different.", "series": "Other records change the material, its ending, the modifier, its coverage, the kicked atoms or the angle.", "method": "Born–Oppenheimer molecular dynamics in plane-wave PAW DFT, with r²SCAN in VASP, a cutoff of 400 eV and no dipole correction. It has a shifted 2×2 mesh, Gaussian smearing of 0.08 eV, whose free energy it follows, and the PAW files H, I and Si.", "search": "The kicked atoms are given one common velocity, and the rest start still, at 0 K. Velocity Verlet moves them on VASP's forces, with no thermostat and a time step that keeps each move under about 0.1 Å. As bonds stretch, the electrons are solved again from spin-polarised starts, and a lower state is taken. A trial near the threshold then goes back to about where that state became the lower. The energy that it still gains is added to the outward motion of the kicked atoms and their ligands. A trial ends once the leading atom has turned back, or has come clear, with whatever it carries, by 2.5 Å more than the covalent radii's sum and at least 4 Å, or by 0.8 Å less once it's over the whole slab and pulled by under 0.2 eV/Å. One that does neither in 1.6 ps or 700 steps, or that nears the slab's next image, counts as not leaving. One that is clear counts as leaving if it has energy to spare. That is its kinetic energy along the normal, less the binding that remains and the numerical drift of the total energy, of which a hot molecule, or one with atoms that weren't kicked, is charged only its rise's share. The binding comes from the slab and the fragment calculated apart, each neutral and as it stands. Kicks are tried until one that takes it off and one that doesn't lie within 6%. That assumes that a stronger kick never does less, which can fail where the atom runs into others or can take them with it. Where that seemed likely, a weaker kick was tried too.", "limits": "This is one site and one direction, and counts only the first flight. What leaves is taken to be neutral, and the electrons stay in their lowest state that was found. Their total spin is free to change, which a real flight may be too quick for, and would then cost more. There are no vibrations, which would spread the threshold, and no spin–orbit coupling, which would lower it for a heavy open-shell atom. It isn't the ion energy at which sputtering begins, since an ion passes on only part of its energy, and that has to be turned outwards.", "check_against_measurements": "Three thresholds in r²SCAN were checked against electron-beam damage. A threshold's largest part is the energy to free an atom, which was checked by 24 elements' cohesive energies, without zero-point or spin–orbit terms. In r²SCAN those are a mean of 0.36 eV (6%) off, and the differences between elements 0.51 eV (25%), of which 94% have the right sign. The three thresholds meet the marks that were set beforehand, but those differences miss theirs, of 20%, so a comparison between elemental solids is rough. Si's own cohesive energy is 4.67 eV, 0.2% over its sublimation enthalpy at 298 K (CODATA, 1989). Its bonds to other elements weren't checked.", "slab": "H₂₀I₄Si₅₆, over 118 Å². The slab was cut from the bulk crystal, with 7 atomic layers and an H-capped back. The lowest 2 layers and their H are held. Of the surface before its modification: This is the flat monohydride, whereas a wafer that was last cleaned in HF is rougher and richer in H. The modified layer is the lowest, in r²SCAN+rVV10 in our DFT code, of those that learned potentials proposed after 5,978 trial structures. A plasma leaves a layer that is less ordered, and often thicker. Its lattice is r²SCAN+rVV10's, from our DFT code. Its free atoms were relaxed in r²SCAN in VASP, to a largest force of 0.03 eV/Å.", "threshold_in_r²SCAN": {"eV": 30.4, "between_eV": [29.6, 31.27], "found": "as the middle of those two kicks, to within 2.7%", "the_Si_leaves_just_above_it_as": "Si"}, "doubts": ["Some of these results are doubtful; see the notes after them."], "the_kicked_atoms": {"about": "In r²SCAN, before the kick. Bonds are judged by distance, up to 1.25 times the covalent radii's sum, but none is counted between a compound's cations, and only one for an H on a non-metal. Bader's charges scatter by about 0.1 e between like atoms, and divide a bond between the host's own atoms unreliably.", "kicked_mass_Da": 155.0, "depth_of_the_Si_under_the_highest_atom_Å": 2.27, "bonds_to_the_rest_Å": {"Si–Si": [2.35, 2.35, 2.41]}, "bonds_within_the_group_Å": {"Si–I": [2.47]}, "Bader_charges_e": {"the_kicked_Si": 0.38, "the_whole_group": -0.14, "mean_of_the_atoms_that_hold_it": {"Si": 0.26}}, "the_slab's_gap_on_these_k_points_eV": 1.65}, "frozen_removal_energy": {"about": "The energy to take the kicked atoms far away with every atom frozen, theirs and the slab's, as single points on the r²SCAN structure. The slab and the free atoms are each neutral, and each the lowest that a few starting spins led to. The other methods start from r²SCAN's electronic states, and only rVV10 has long-range dispersion. Nothing relaxes, so it's more than a desorption energy.", "eV": {"r²SCAN": 6.42, "r²SCAN+rVV10": 6.73, "PBEsol": 6.43, "RPBE": 5.61, "HSE06": 6.48}, "the_methods": "agree that it costs energy", "spread_eV": 1.12, "spread_%_of_r²SCAN's": 17.5, "moments_in_r²SCAN_μB": {"free SiI": 1, "the slab that is left": 1.0}}, "trials_in_r²SCAN": [{"kick_eV": 9.295, "outcome": "the Si turned back", "kicked_atoms_that_tore_off_the_Si": ["I"], "others_that_flew_clear_and_were_taken_out": ["I, with 4.24 eV along the normal"], "after_fs": 102, "steps_calculated": 49, "highest_rise_of_the_group's_centre_Å": 2.09, "gained_by_changes_of_spin_state_eV": 0.02, "drift_of_the_total_energy_%_of_the_kick": 0.3}, {"kick_eV": 11.62, "outcome": "the Si turned back", "kicked_atoms_that_tore_off_the_Si": ["I"], "others_that_flew_clear_and_were_taken_out": ["I, with 6.15 eV along the normal"], "after_fs": 89, "steps_calculated": 41, "highest_rise_of_the_group's_centre_Å": 2.21, "gained_by_changes_of_spin_state_eV": 0.02, "drift_of_the_total_energy_%_of_the_kick": 0.2}, {"kick_eV": 14.52, "outcome": "the Si turned back", "kicked_atoms_that_tore_off_the_Si": ["I"], "others_that_flew_clear_and_were_taken_out": ["I, with 8.63 eV along the normal"], "after_fs": 86, "steps_calculated": 42, "highest_rise_of_the_group's_centre_Å": 2.44, "gained_by_changes_of_spin_state_eV": 0.04, "drift_of_the_total_energy_%_of_the_kick": 0.3}, {"kick_eV": 22.51, "outcome": "the Si turned back", "kicked_atoms_that_tore_off_the_Si": ["I"], "others_that_flew_clear_and_were_taken_out": ["I, with 15.12 eV along the normal"], "after_fs": 73, "steps_calculated": 53, "highest_rise_of_the_group's_centre_Å": 3.1, "gained_by_changes_of_spin_state_eV": 0.03, "drift_of_the_total_energy_%_of_the_kick": 0.1}, {"kick_eV": 28.02, "outcome": "the Si turned back", "kicked_atoms_that_tore_off_the_Si": ["I"], "others_that_flew_clear_and_were_taken_out": ["I, with 18.71 eV along the normal"], "after_fs": 107, "steps_calculated": 72, "highest_rise_of_the_group's_centre_Å": 3.66, "gained_by_changes_of_spin_state_eV": 0.04, "drift_of_the_total_energy_%_of_the_kick": 0.1}, {"kick_eV": 29.6, "outcome": "the Si turned back", "kicked_atoms_that_tore_off_the_Si": ["I"], "others_that_flew_clear_and_were_taken_out": ["I, with 19.34 eV along the normal"], "after_fs": 126, "steps_calculated": 84, "highest_rise_of_the_group's_centre_Å": 3.93, "gained_by_changes_of_spin_state_eV": 0.04, "drift_of_the_total_energy_%_of_the_kick": 0.1}, {"kick_eV": 31.27, "outcome": "Si leaves", "kicked_atoms_that_tore_off_the_Si": ["I"], "others_that_flew_clear_and_were_taken_out": ["I, with 19.74 eV along the normal"], "after_fs": 145, "steps_calculated": 93, "highest_rise_of_the_group's_centre_Å": 4.63, "kinetic_energy_along_the_normal_eV": 0.57, "binding_that_remains_eV": 0.15, "spare_eV": 0.38, "gained_by_changes_of_spin_state_eV": 0.06, "drift_of_the_total_energy_%_of_the_kick": 0.1}, {"kick_eV": 34.89, "outcome": "SiI leaves, and is so stretched that it may come apart", "after_fs": 86, "steps_calculated": 67, "highest_rise_of_the_group's_centre_Å": 5.12, "kinetic_energy_along_the_normal_eV": 24.95, "binding_that_remains_eV": 0.15, "spare_eV": 24.77, "gained_by_changes_of_spin_state_eV": 0.08, "drift_of_the_total_energy_%_of_the_kick": 0.1}], "the_slowest_flight_that_left": {"about": "In r²SCAN, after the kick of 31.27 eV. The rise, the kinetic energy and the pull are along the normal, for the centre of mass of the kicked atoms with any ligands that hung on them, less any that have broken away. Their moment is that within the PAW spheres, which hold only part of it.", "columns": ["fs", "rise_Å", "kinetic_energy_eV", "the_cell's_potential_energy_eV", "pull_back_eV_per_Å", "moment_μB"], "rows": [[8.52, 0.53, 30.29, 0.93, 3.35, 0.0], [17.23, 1.05, 28.16, 2.69, 4.5, 0.0], [26.04, 1.57, 25.91, 4.38, 3.73, 0.0], [34.98, 2.07, 24.58, 5.48, 2.59, 0.38], [44.04, 2.56, 23.51, 6.36, 1.84, 0.08], [53.25, 3.06, 22.66, 7.08, 1.72, 0.0], [62.62, 3.55, 21.84, 7.91, 1.6, 0.0], [72.15, 4.04, 21.12, 8.68, 1.3, 0.01], [140.83, 4.54, 0.59, 10.06, 0.23, 0.56]], "hardest_pull_eV_per_Å": 4.56, "at_a_rise_of_Å": 1.23, "as_Si_comes_clear": {"angle_from_the_normal_deg": 29, "kinetic_energy_of_its_sideways_motion_eV": 0.17, "kinetic_energy_of_the_slab_eV": 0.71, "largest_move_of_an_atom_of_the_slab_Å": 0.87}}, "tests_of_the_method": {"The frozen removal energy in r²SCAN on a Γ-centred 3×3 mesh": {"eV": 6.42, "difference_eV": 0.0, "difference_%": 0.0}}, "structure": {"about": "In Å, with atoms counted from 0.", "cell": [[10.872, 0.0, 0.0], [0.0, 10.872, 0.0], [0.0, 0.0, 25.2]], "symbols": ["Si", "Si", "Si", "Si", "Si", "Si", "Si", "Si", "Si", "Si", "Si", "Si", "Si", "Si", "Si", "Si", "H", "H", "H", "H", "H", "H", "H", "H", "H", "H", "H", "H", "H", "H", "H", "H", "Si", "Si", "Si", "Si", "Si", "Si", "Si", "Si", "Si", "Si", "Si", "Si", "Si", "Si", "Si", "Si", "Si", "Si", "Si", "Si", "Si", "Si", "Si", "Si", "Si", "Si", "Si", "Si", "Si", "Si", "Si", "Si", "Si", "Si", "Si", "Si", "Si", "Si", "Si", "Si", "I", "I", "H", "I", "H", "H", "H", "I"], "positions": [[5.436, 5.436, 2.928], [8.154, 8.154, 2.928], [5.436, 0.0, 2.928], [8.154, 2.718, 2.928], [0.0, 5.436, 2.928], [2.718, 8.154, 2.928], [0.0, 0.0, 2.928], [2.718, 2.718, 2.928], [9.513, 6.795, 4.287], [1.359, 9.513, 4.287], [9.513, 1.359, 4.287], [1.359, 4.077, 4.287], [4.077, 6.795, 4.287], [6.795, 9.513, 4.287], [4.077, 1.359, 4.287], [6.795, 4.077, 4.287], [4.63, 4.63, 2.006], [6.242, 6.242, 2.006], [7.348, 7.348, 2.006], [8.959, 8.959, 2.006], [4.632, 10.068, 2.0], [6.239, 0.804, 2.0], [7.35, 1.914, 2.0], [8.957, 3.522, 2.0], [0.804, 6.239, 2.0], [10.068, 4.632, 2.0], [3.522, 8.957, 2.0], [1.914, 7.35, 2.0], [0.806, 0.806, 2.006], [10.066, 10.066, 2.006], [1.912, 1.912, 2.006], [3.524, 3.524, 2.006], [8.176, 5.413, 5.641], [0.023, 8.131, 5.643], [8.131, 0.023, 5.64], [10.848, 2.741, 5.643], [2.695, 5.459, 5.64], [5.412, 8.177, 5.643], [2.74, 10.849, 5.641], [5.459, 2.695, 5.643], [1.361, 6.793, 7.083], [4.075, 9.515, 7.083], [1.36, 1.359, 6.915], [4.075, 4.078, 6.915], [6.796, 6.795, 6.914], [9.511, 9.513, 6.915], [6.797, 1.358, 7.084], [9.511, 4.079, 7.084], [0.0, 5.436, 8.485], [2.718, 8.154, 8.483], [0.0, 0.001, 8.231], [2.718, 2.719, 8.233], [5.436, 5.436, 8.23], [8.154, 8.154, 8.232], [5.436, 0.001, 8.484], [8.154, 2.718, 8.484], [4.162, 6.73, 9.721], [6.86, 9.428, 9.722], [4.011, 1.446, 9.722], [6.709, 4.144, 9.722], [9.447, 6.881, 9.723], [1.273, 9.579, 9.722], [9.598, 1.293, 9.724], [1.425, 3.992, 9.725], [3.228, 4.93, 10.914], [5.939, 7.651, 10.964], [2.211, 0.507, 10.913], [4.932, 3.223, 10.964], [7.644, 5.946, 10.913], [10.368, 8.658, 10.964], [8.662, 10.364, 10.914], [0.505, 2.213, 10.966], [7.963, 11.059, 13.183], [2.914, -0.2, 13.177], [0.145, 2.573, 12.363], [2.542, 5.635, 13.183], [5.579, 8.011, 12.36], [5.293, 2.862, 12.36], [10.729, 8.298, 12.361], [8.332, 5.251, 13.185]], "held_atoms": [0, 1, 2, 3, 4, 5, 6, 7, 8, 9, 10, 11, 12, 13, 14, 15, 16, 17, 18, 19, 20, 21, 22, 23, 24, 25, 26, 27, 28, 29, 30, 31], "kicked_atoms": [64, 75], "direction_of_the_kick": [0, 0, 1], "moves_of_over_0.2_Å_by_the_end_of_the_trial_at_31.27_eV": {"Si 51": [0.12, 0.12, 0.22], "Si 52": [-0.12, -0.12, 0.22], "Si 54": [-0.03, 0.06, 0.2], "Si 55": [-0.06, 0.03, 0.2], "Si 56": [-0.38, -0.23, 0.07], "Si 57": [-0.16, -0.06, 0.11], "Si 58": [0.11, 0.08, 0.29], "Si 59": [-0.08, -0.12, 0.29], "Si 63": [0.22, 0.38, 0.06], "Si 64": [0.43, -0.43, 4.63], "Si 65": [-0.28, -0.18, 0.03], "Si 67": [0.26, -0.26, 0.58], "Si 71": [0.18, 0.28, 0.03], "H 74": [0.15, 0.21, 0.04], "I 75": [0.13, -0.14, 6.28], "H 76": [-0.21, -0.16, 0.05], "H 77": [0.58, -0.58, 0.31]}}, "notes_on_the_results": {"doubts": ["A kick of 9.295 eV already tears I off the Si, which stays. So the kick that the Si needs doesn't show how strongly it's held."]}, "run_times": ["r²SCAN relaxation in VASP (80 atoms): 362 s on 32 vCPUs (AMD EPYC).", "single point in VASP (r²SCAN), 6 runs (78 to 80 atoms): 90 to 665 s each on 32 vCPUs (AMD EPYC, Intel Xeon).", "single points of a free atom or molecule in VASP, in several spin states (r²SCAN), 3 runs (1 to 2 atoms): 33 to 131 s each on 16 vCPUs (AMD EPYC).", "a leg of a r²SCAN trajectory in VASP, 15 runs (80 atoms): 630 to 5,325 s each on 32 vCPUs (AMD EPYC, Intel Xeon).", "single points in VASP (r²SCAN, r²SCAN+rVV10, PBEsol, RPBE), 2 runs (78 to 80 atoms): 100 to 292 s each on 32 vCPUs (AMD EPYC).", "single points of a free atom or molecule in VASP, in several spin states (r²SCAN, r²SCAN+rVV10, PBEsol, RPBE) (2 atoms): 82 s on 16 vCPUs (AMD EPYC).", "r²SCAN single point in VASP, with Bader's charges by critic2 (80 atoms): 125 s on 32 vCPUs (AMD EPYC).", "single points in VASP (r²SCAN, HSE06), 2 runs (78 to 80 atoms): 584 to 1,177 s each on 32 vCPUs (AMD EPYC).", "single points of a free atom or molecule in VASP, in several spin states (r²SCAN, HSE06) (2 atoms): 76 s on 16 vCPUs (AMD EPYC)."]}